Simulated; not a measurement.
{"formula": "CsRb2GaO3", "space_group": "C2/m", "property": "spin–orbit splittings at the band edges", "method": {"name": "r²SCAN with spin–orbit coupling", "program": "dft", "known_error": "In our tests on 11 semiconductors with no atom heavier than tellurium, r²SCAN's split-off energies were typically 5% under the measured ones (in Carrier and Wei, arXiv:cond-mat/0403409), while its gaps are usually too narrow, and its spin splittings have had only one test against measurement (Sakano et al., arXiv:1205.3005)."}, "notes": ["The bands, and so the gap, were made self-consistent with spin–orbit coupling, with no atom moved.", "The crystal has an inversion, which with time reversal keeps every level twofold, so no band's spins are split.", "The remaining notes are on the crystal's structure and ground state.", "The gap in r²SCAN is typically 20 to 30% too narrow, by our tests."], "structure": {"cell": {"a": 7.437, "b": 11.837, "c": 6.921, "beta": 103.51}, "sites": [["Cs", "4g", 0, 0.193, 0], ["Rb", "4h", 0, 0.2579, 0.5], ["Rb", "4i", 0.3762, 0, 0.1595], ["Ga", "4i", 0.1662, 0, 0.6413], ["O", "4i", 0.0928, 0, 0.3549], ["O", "8j", 0.2116, 0.3722, 0.2474]], "relaxed_in": "r²SCAN", "starting_structure": "a calculated one, made by putting other elements into a structure from the Materials Project or the Crystallography Open Database and relaxing it with the learned potential PET-OMat"}, "values": {"r²SCAN_gap_without_the_coupling_eV": 3.24, "r²SCAN_gap_with_the_coupling_eV": 3.24, "valence_top_at": "Γ", "conduction_bottom_at": "Γ", "valence_spin_splitting_meV": 0, "valence_spin_splitting_coefficient_α_eV_Å": 0, "conduction_spin_splitting_meV": 0, "conduction_spin_splitting_coefficient_α_eV_Å": 0}, "ground_state": {"method": "r²SCAN", "program": "dft", "energy_above_hull_meV_per_atom": 0, "magnetic_order": "none"}, "notes_on_the_results": {"notes": ["Without the coupling, neither edge is a threefold level that lies clear of the other bands, so no split-off energy is given."]}, "run_times": {"this_property": ["r²SCAN+SOC single point with band energies (14 atoms, 30 k-points, with a search for the band edges over many further k-points): 30 s on 16 vCPUs (Intel Xeon)."]}}